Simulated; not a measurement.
{"formula": "Y2Mg3In", "space_group": "Fmmm", "property": "magnetic moments under pressure", "method": {"name": "r²SCAN, from cells of slightly less and more volume with the shape and atoms relaxed, at 0 K", "program": "dft", "known_error": "In our tests of r²SCAN on three strongly magnetic metals, the net moment's fall with pressure was within 12% of the measured one in two of them, but three times too small in YFe₂, and in 29 crystals whose d ln m/d ln V was 1 or more, another meta-GGA found no magnetic order in half, and typically differed by a factor of two in the rest."}, "caution": "The crystal's structure or ground state is in some doubt; see the notes after the results.", "values": {"log_moment_slope_with_log_volume": 0.53, "hydrostatic_bulk_modulus_GPa": 48.1}, "structure": {"cell": {"a": 7.023, "b": 10.118, "c": 17.474}, "sites": [["Y", "8f", 0.25, 0.25, 0.25], ["Y", "8g", 0.2491, 0, 0], ["Mg", "8i", 0, 0, 0.3325], ["Mg", "16m", 0, 0.2479, 0.0832], ["In", "8i", 0, 0, 0.1658]], "relaxed_in": "r²SCAN", "starting_structure": "a calculated one from the Alexandria database"}, "ground_state": {"method": "r²SCAN", "program": "dft", "energy_above_hull_meV_per_atom": 52, "magnetic_order": "ferromagnetic"}, "notes_on_the_results": {"notes": ["With 2% less and more volume (steps of 0.02 in ln V), and the shape and atoms relaxed, in the same magnetic order, the pressure changes by +1.00 and −0.93 GPa, which is a bulk modulus of 48.1 GPa. Each 1% of volume changes a by 0.44%, b by 0.28% and c by 0.28%.", "The integral of the spin density's size, which is 0.12 μB per atom, changes by −1.30% when squeezed and by +0.81% when stretched, so d ln m/d ln V is 0.53. The net moment changes by −0.005 and +0.002 μB per formula unit.", "The remaining notes are on the crystal's structure and ground state.", "DFT often gives a metal weak moments that the real one lacks, so this one's may not be real."]}, "run_times": {"this_property": ["r²SCAN relaxation in a fixed cell, 6 runs (12 atoms, 300 k-points, spin-polarised): from 29 s (2 steps) to 70 s (3 steps) on 16 vCPUs, summing to 4.7 min."]}}